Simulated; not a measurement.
{"formula": "ThOSe", "space_group": "P4/nmm", "property": "point defect", "of": {"defect": "F on Se's site"}, "method": {"name": "r²SCAN supercell at one k-point, searched from several starting structures in PBEsol, corrected for its size, and set against HSE06's band edges", "program": "VASP 6.6.1, with our DFT code for the band edges and the permittivity, and pydefect 0.10.1 for the correction"}, "notes": ["Charges from +1 to −1 were calculated, in a supercell of 48 atoms whose images lie 10.7 Å apart. There, at one mean-value k-point, away from Γ, VASP relaxed ten defect structures with PBEsol, and then, with r²SCAN, the best at each charge that the defect held. A relaxation stops, often at its first step in the second functional, once it is predicted to gain under 4 meV more in the first or 8 meV in the second, and that gain is counted. One that runs out of steps may have up to 50 meV left. The size correction (after Kumagai and Oba) uses a static permittivity of 22 to 26 by axis.", "Only the nearest neighbours are listed, so longer bonds may be left out.", "The remaining notes are on the crystal's structure and ground state.", "The gap in r²SCAN is typically 20 to 30% too narrow, by our tests.", "With spin–orbit coupling a gap in r²SCAN is usually too narrow, so it needn't be nearer the real one than the gap without."], "caution": "Some of these results are doubtful; see the notes after them.", "structure": {"origin_choice": 2, "cell": {"a": 4.038, "c": 7.071}, "sites": [["Th", "2c", 0.25, 0.25, 0.1876], ["O", "2a", 0.75, 0.25, 0], ["Se", "2c", 0.25, 0.25, 0.6384]], "relaxed_in": "r²SCAN", "starting_structure": "a measured one from the Crystallography Open Database"}, "values": {"host_band_gap_eV": 1.61, "stable_charges": [1, 0], "transition_levels": [{"charges": "+1/0", "above_valence_band_eV": 1.6, "below_conduction_band_eV": 0.01, "kind": "shallow donor"}], "formation_energy_with_fermi_level_at_valence_band_top_eV": {"+1": -1.4, "0": 0.2}, "formation_energy_with_fermi_level_in_mid_gap_eV": -0.6, "growth_for_these_energies": {"favours_the_defect": "most", "chemical_potentials_from_elements_at_0_K_eV": {"F": -5.53, "Se": -3.33}, "in_equilibrium_with": ["solid ThO₂ from the Materials Project", "solid ThSe from the Materials Project", "solid ThOF₂ from our own calculations"]}}, "ground_state": {"method": "r²SCAN", "program": "our DFT code", "energy_above_hull_meV_per_atom": 0, "magnetic_order": "none"}, "notes_on_the_results": {"notes": ["Aligned by the mean electrostatic potential, HSE06's valence-band top lies 0.28 eV below r²SCAN's, and its conduction-band bottom 0.09 eV above r²SCAN's, whose gap is 1.24 eV with the supercell's settings. These values leave out spin–orbit coupling, which narrows the ground state's gap by 0.20 eV. Unless it is said below, a deep level stays put while those edges move, so its depth changes by that edge's shift.", "The level (+1/0) is shallow: no deeper state of its electron was found by a search that began in PBEsol, and a hydrogen-like model with a calculated band mass of 0.5 free-electron masses binds it by roughly 0.011 eV.", "At a charge of +1, it has 2 Th at 2.51 Å, 4 O at 2.57 to 3.28 Å and 2 Se at 3.38 Å, where Se had 5 Th at 3.11 to 3.19 Å, 4 O at 3.26 Å and 4 Se at 3.46 Å (of which 3 Th are now 3.49 to 3.83 Å away and 2 Se are now 3.99 Å away), and lies 0.8 Å off the site.", "Much of the conduction-band bottom lies on Th, whose 5f levels r²SCAN misplaces, so the defect's levels are less sure than usual. At a charge of −1 the extra electrons spread widely from each of the search's usual starting structures that settled in PBEsol, whose conduction band lies too low. So four distorted starting structures were relaxed again at a k-point where that band lies 0.45 eV higher. None gave a settled structure with those electrons localised in the gap. A DX centre isn't ruled out.", "F₂ and O₂ are taken as no richer than at 1000 K and 1 bar, and all else is at 0 K. With the Fermi level less than 1.40 eV above the valence-band top its energy is below zero, so it would form until it had pushed the Fermi level back."], "on_the_method": {"known_error": "Twenty donors' levels were 0.15 eV from measured ones on average, but the seven deeper than 0.1 eV were 0.4 off and the worst 1.4; formation energies were 0.5 eV off for Schottky and Frenkel pairs, nearly all in halides, and a like calculation of neutral oxygen vacancies was 0.8 eV off."}}, "run_times": {"this_property": ["Our DFT code, r²SCAN single point (6 atoms, 72 k-points): 6 s on 4 vCPUs (AMD EPYC).", "Our DFT code, HSE06 single point (6 atoms, 128 k-points): 35 s on 16 vCPUs (AMD EPYC).", "Our DFT code, r²SCAN single point with band energies (6 atoms, 144 k-points, bands at 4 k-points): 7 s on 4 vCPUs (AMD EPYC).", "Our DFT code, r²SCAN DFPT Γ-point phonons, permittivity and Born charges with their ground state (6 atoms, 192 k-points, further k-points of its own for the field's response): 34 s on 16 vCPUs (AMD EPYC).", "pydefect, finite-size charge corrections, 10 runs: 2 to 3 s each on 4 vCPUs (AMD EPYC), summing to 21 s.", "Its runs, timed or not, include those on the perfect crystal, and any on an element, but not those behind its hull of competing phases."]}}